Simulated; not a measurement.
{"subject": "Diffusion of one Al adatom on W(110) under 3% of biaxial compression", "series": ["Adatoms on W(110) under 3% of biaxial compression, in which the adatom changes", "Al adatoms on W(110), under strain, in which the biaxial strain changes"], "substrate": "The cell has W₆₄ and one adatom, in 10.62 × 10.62 Å at 109°, and is 22.2 Å high. It was cut from the bcc crystal (a = 3.162 Å in r²SCAN+rVV10), with close-packed rows along x, and its lowest 32 atoms are held. The clean slab was relaxed in each semilocal method, also from one random shake, which found nothing lower by over 0.02 eV. No other reconstruction was tried, whatever the real face does.", "method": {"r²SCAN+rVV10": "Plane-wave PAW in the DFT code, with a cutoff of 450 eV (the middle of a smooth one), 3 × 3 k-points centred on Γ, Gaussian smearing of 0.15 eV extrapolated to zero, and a dipole correction. Sites and saddles were run without spin, unless a test of each found a lower magnetic state. Each site and saddle is converged to 0.03 eV/Å on DFT's own forces, and each saddle's DFT curvature along its path is negative or nearly zero, unless a doubt says otherwise. Forces had an SCF tolerance of 1e-6 eV an atom, which is looser than the default. Each energy had the default, and the program's search for lower electronic states.", "PBEsol": "Converged in the same way at its own lattice constant (-0.2%), with a cutoff of 420 eV. Its points began at r²SCAN+rVV10's, and it had no search of its own for other sites or paths.", "RPBE": "Converged in the same way at its own lattice constant (+1.1%), with a cutoff of 420 eV. Its points began at r²SCAN+rVV10's, and it had no search of its own for other sites or paths.", "search": "The learned potential PET-MAD-S v1.6.0, corrected to this case's 12 r²SCAN+rVV10 points, proposed the structures. From 6 unlike places it found 1 site and traced 2 paths between sites, and 2 exchanges with one surface atom, of which DFT followed the lowest if it came within about 0.6 eV of the hops. Every energy here is DFT's, but which sites a saddle joins, and the stability of each point in other directions, rest on that corrected potential. An exchange that DFT didn't follow can still end far below the adatom's lowest site.", "left_out": "The energies have no zero-point or thermal part, and no spin–orbit coupling. The cell is neutral, and the surface has no defects but those named."}, "known_errors": ["No measurement on a strained, capped, alloyed or partly covered metal was compared. Against 87 measured barriers on flat faces, mostly of metals, r²SCAN+rVV10's median error is 26% (0.08 eV), more often too high than too low, which misses our mark of 20%. Between cases that share an adatom or a substrate and differ by over 0.1 eV, it has the right order in 169 of 186 pairs, with a mean error of 47% of the mean difference. The measurements have errors too, and those of different laboratories sometimes differ severalfold. On the 67 that all three have, the median errors are 25% in r²SCAN+rVV10, 26% in PBEsol and 19% in RPBE.", "Against 26 measured adsorption energies of metal atoms, nearly all on metals, r²SCAN+rVV10's median error is 26% (0.53 eV; always guessing the measured median gives 15%), and it binds too strongly in 21. That misses our mark of 10%.", "A harder search from other starts, begun on another potential, was made for 24 random cases of this sort. It changed none of 31 barriers by over 0.03 eV, and 2 more had a value in only one of the searches. Rearranged structures are only met by chance, and it met one over 0.1 eV below the usual search's lowest in 1 of those cases. In one its lowest site was 1.6 eV (20%) higher.", "In 15 random cases on flat metals, two more layers with a finer k-mesh and more vacuum changed barriers by a mean of 0.01 eV (2% of their mean size) and at most 0.03 eV, and adsorption energies by a mean of 0.04 eV (1% or less of their mean size) and at most 0.14 eV. In 1 case the larger cell gave no barrier. In one more the two cells' lowest sites were unlike structures, 2.8 eV apart.", "In 11 random cases on flat metals, a wider cell changed barriers by a mean of 0.01 eV (3% of their mean size) and at most 0.07 eV, and adsorption energies by a mean of 0.04 eV (1% of their mean size) and at most 0.11 eV. In one more the two cells' lowest sites were unlike structures, 1.1 eV apart."], "meanings": "An adsorption energy is from the clean slab and the free atom, and is negative where the atom binds. A barrier for hopping is the highest saddle on the lowest route that was found from the adatom's lowest site to a copy of it, less that site's energy. A structure counts as rearranged, and not as a site, if an atom of the slab has left its place, or if the adatom lies over 2 Å below where it would touch the slab from above (by covalent radii).", "energies_eV": {"barrier for hopping, in the easiest direction": {"r²SCAN+rVV10": 0.574, "PBEsol": 0.522, "RPBE": 0.499}, "adsorption energy": {"r²SCAN+rVV10": -4.115, "PBEsol": -4.1, "RPBE": -3.45}}, "agreement_between_methods": ["The barrier for hopping spans 0.075 eV among these 3 methods, or 14% of their mean size.", "The adsorption energy spans 0.665 eV among these 3 methods, or 17% of their mean size.", "They agree on the sign of each energy that more than one of them gives."], "rates_per_second": {"about": "At 25, 100, 250 and 400 °C, for crossing one copy of that saddle from the site that its barrier counts from, by transition-state theory with no tunnelling or recrossing. Every method takes r²SCAN+rVV10's prefactors, which treat the adatom alone, on a held slab, as a quantum harmonic oscillator. The prefactors haven't been checked against measurements, and an error of 0.1 eV in a barrier changes a rate 49-fold at 25 °C and 5.6-fold at 400 °C.", "hopping, in the easiest direction": {"prefactor": "6.3e12, 6.1e12, 6.0e12, 6.0e12 (from vibrations of 4.1, 6.6 and 9.4 THz at the site, and 5.3 and 8.1 THz across the saddle)", "r²SCAN+rVV10": "1.2e3, 1.1e5, 1.8e7, 3.0e8", "PBEsol": "9.4e3, 5.5e5, 5.6e7, 7.4e8", "RPBE": "2.3e4, 1.1e6, 9.4e7, 1.1e9", "fastest_over_slowest": "19, 10, 5.3, 3.6"}}, "routes_in_r²SCAN+rVV10": {"barrier for hopping, in the easiest direction": "Routes of this height span the whole plane. On the corrected potential one of them has 1 move, of 2.7 Å, and advances by (2.7, 0.0) Å."}, "sites_and_saddles_in_r²SCAN+rVV10": {"lowest site": {"place": "a long bridge (the lattice's own site)", "nearest_neighbours_A": "2 W at 2.55, 2 W at 2.87", "height_over_the_clean_slab's_outermost_atom_A": 1.99, "most_displaced_atom_of_the_slab": "W, by 0.08 Å", "adatom's_Bader_charge_e": 0.9, "adatom's_Hirshfeld_moment_muB": 0.0, "change_in_the_work_function_eV": -0.38, "atoms_around_the_adatom_A": "Al 0.00 0.00 0.00; W -0.92 -1.30 -2.00; W 0.92 1.30 -2.00; W 1.75 -1.23 -1.91; W -1.75 1.23 -1.91; W 0.00 0.00 -4.21"}, "saddle of the hop": {"energy_over_the_lowest_site_eV": 0.574, "place": "a short bridge", "nearest_neighbours_A": "2 W at 2.56", "height_over_the_clean_slab's_outermost_atom_A": 2.16, "most_displaced_atom_of_the_slab": "W, by 0.06 Å", "adatom's_Bader_charge_e": 0.8, "adatom's_Hirshfeld_moment_muB": 0.17, "cell's_moment_muB": 0.3, "change_in_the_work_function_eV": -0.38, "adatom's_rough_share_of_the_motion_along_the_path": 0.98, "atoms_around_the_adatom_A": "Al 0.00 0.00 0.00; W 0.44 -1.31 -2.16; W -0.45 1.31 -2.16; W 2.19 1.23 -2.12; W -2.21 -1.23 -2.12; W 3.08 -1.26 -2.14; W -3.10 1.26 -2.14"}}, "clean_surface": {"work_function_eV": {"r²SCAN+rVV10": 5.13, "PBEsol": 5.03, "RPBE": 4.82}, "top_layer's_d_band_centre_from_the_Fermi_level_eV": {"r²SCAN+rVV10": {"W": -0.04}}}, "free_atom": {"moment_muB": {"r²SCAN+rVV10": 1.0, "PBEsol": 1.0, "RPBE": 1.0}}, "run_times": ["r²SCAN+rVV10 relaxation of a bulk metal in the DFT code (1 atoms): 9 s on 8 vCPUs (AMD EPYC).", "r²SCAN+rVV10 relaxation of a clean slab (64 atoms): 330 s on 16 vCPUs (AMD EPYC).", "search for sites and paths on the learned potential PET-MAD-S v1.6.0 (65 atoms): 149 s on 8 vCPUs (AMD EPYC).", "r²SCAN+rVV10 single points that steer the search in the DFT code, 3 runs (65 atoms): 9 to 15 s each on one H100.", "search for sites and paths on the learned potential PET-MAD-S v1.6.0, corrected to the DFT points so far, 3 runs (65 atoms): 67 to 238 s each on 8 vCPUs (Intel Xeon).", "r²SCAN+rVV10 points that settle a minimum, and its search for lower states, in the DFT code (65 atoms): 45 s on one H100.", "r²SCAN+rVV10 points that settle a saddle, and its search for lower states, in the DFT code (65 atoms): 71 s on one H100.", "r²SCAN+rVV10 single point of a clean slab, with the search for lower states, in the DFT code (64 atoms): 688 s on 16 vCPUs (AMD EPYC).", "r²SCAN+rVV10 states of a free atom in the DFT code (1 atoms): 222 s on 8 vCPUs (AMD EPYC).", "r²SCAN+rVV10 single points for the adatom's vibrations in the DFT code, 2 runs (65 atoms): 20 to 48 s each on one H100.", "PBEsol relaxation of a bulk metal in the DFT code (1 atoms): 8 s on 8 vCPUs (AMD EPYC).", "PBEsol relaxation of a clean slab, 2 runs (64 atoms): 25 to 230 s each on 16 vCPUs (AMD EPYC, Intel Xeon 6975P-C).", "PBEsol single point of a clean slab, with the search for lower states, in the DFT code (64 atoms): 453 s on 16 vCPUs (Intel Xeon).", "PBEsol states of a free atom in the DFT code (1 atoms): 65 s on 8 vCPUs (AMD EPYC).", "PBEsol points that settle a minimum, and its search for lower states, in the DFT code (65 atoms): 25 s on one H100.", "PBEsol points that settle a saddle, and its search for lower states, in the DFT code (65 atoms): 71 s on one H100.", "RPBE relaxation of a bulk metal in the DFT code (1 atoms): 7 s on 8 vCPUs (AMD EPYC).", "RPBE relaxation of a clean slab, 2 runs (64 atoms): 37 to 636 s each on 16 vCPUs (Intel Xeon, Intel Xeon Platinum 8375C).", "RPBE single point of a clean slab, with the search for lower states, in the DFT code (64 atoms): 576 s on 16 vCPUs (Intel Xeon).", "RPBE states of a free atom in the DFT code (1 atoms): 41 s on 8 vCPUs (AMD EPYC).", "RPBE points that settle a minimum, and its search for lower states, in the DFT code (65 atoms): 25 s on one H100.", "RPBE points that settle a saddle, and its search for lower states, in the DFT code (65 atoms): 42 s on one H100."]}